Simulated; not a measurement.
{"formula": "LaScAgZn", "space_group": "F-43m", "property": "plasma frequency and Fermi velocity", "method": {"name": "r²SCAN", "program": "The DFT code and BoltzTraP2 26.3.1", "known_error": "In our tests on 28 metals, its plasma frequencies missed the measured ones by 13% in the median and were mostly too high, most of all in the magnets Fe and FeSn, at 1.7 and 2.6 times the measured."}, "notes": ["BoltzTraP2 interpolated the bands from 195 irreducible k-points. The sums over the Fermi surface are at 300 K, without spin–orbit coupling. The plasma frequency is Drude's, unscreened. All electrons are taken to have one mean free path λ, which isn't calculated. Correlations that make electrons heavier are left out."], "structure": {"cell": {"a": 7.221}, "sites": [["La", "4a", 0, 0, 0], ["Sc", "4b", 0.5, 0.5, 0.5], ["Ag", "4c", 0.25, 0.25, 0.25], ["Zn", "4d", 0.75, 0.75, 0.75]], "relaxed_in": "r²SCAN", "starting_structure": "a calculated one from the Alexandria database"}, "values": {"plasma_frequency_eV": 3.81, "rms_fermi_velocity_1e5_m_per_s": 4.1, "resistivity_times_mean_free_path_1e-16_ohm_m2": 14.3}, "ground_state": {"method": "r²SCAN", "program": "dft", "energy_above_hull_meV_per_atom": 105, "magnetic_order": "none"}, "notes_on_the_results": {"notes": ["On their own k-mesh, these sums have 0.78 states per eV and atom at the Fermi level."]}, "run_times": {"this_property": ["r²SCAN single point with band energies, 5 runs (4 atoms, 8×8×8 k-mesh): from 8 s (bands at 35 k-points) to 25 s (bands at 320 k-points) on 4 vCPUs (Intel Xeon), summing to 85 s.", "BoltzTraP2, band interpolation and Boltzmann transport, 3 runs (4 atoms, 5 bands): from 4 s (35 irreducible k-points) to 5 s (84 irreducible k-points) on 4 vCPUs (AMD EPYC), summing to 13 s.", "Together these used 6.5 vCPU-minutes."]}}